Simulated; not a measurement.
{"formula": "CaCoNiSi2", "space_group": "I-4m2", "property": "surface energy and work function", "of": {"face": "(0 0 1)", "terminations": ["Si, with CoNi at 1.16 Å beneath it as cut", "Ca, with Si at 1.28 Å beneath it as cut"]}, "method": {"name": "r²SCAN on a slab", "program": "dft", "known_error": "In our r²SCAN tests on four faces of Fe and Ni, work functions were 0.25 to 1.0 eV too low, and Fe's mean surface energy matched measurement; other magnets' are untested."}, "notes": ["The slab was started in the crystal's magnetic order, and no other was tried at the face.", "The surface stress is rough: in our test on one face of a metal, it went from 0.8 to 1.9 N/m with the mesh and the thickness.", "The moments are sizes, for each element's outermost atoms, however deep those lie. Each is within a sphere whose radius is about 0.4 of its atom's shortest bond, so a change in that bond at the face changes the value by that alone.", "The cut breaks 25.9 Ca–Si (3.06 Å), 13.0 Ca–Co (3.13 Å), 13.0 Ca–Ni (3.13 Å) and 6.5 Si–Si (2.56 Å) bonds per nm², for the two new faces together.", "The slab's two sides differ, so its energy and stress are their means, and any pair of numbers is in the order of the terminations.", "The slab is bare and stoichiometric. A learned potential (PET-OMat) chose its cut and starting positions, from which r²SCAN relaxed it, with its middle held. A reconstruction may have been missed, and no other thickness was tried.", "The remaining notes are on the crystal's structure and ground state.", "r²SCAN puts the magnetic metals Cr, Fe and Co too low in energy beside many of their compounds, so one that has been made can seem unstable, most of all where that element is among its competing phases.", "r²SCAN can give a metal moments that are too large, or that the real one lacks, and can choose the wrong order."], "caution": "The crystal's structure or ground state is in some doubt; see the notes after the results.", "structure": {"cell": {"a": 3.927, "c": 9.77}, "sites": [["Ca", "2a", 0, 0, 0], ["Co", "2c", 0, 0.5, 0.25], ["Ni", "2d", 0, 0.5, 0.75], ["Si", "4e", 0, 0, 0.3689]], "relaxed_in": "r²SCAN", "starting_structure": "a calculated one from the Open Quantum Materials Database", "slab": {"atoms": 30, "thickness_A": 14.7, "surface_cell": {"a": 5.56, "b": 5.55, "gamma": 90.0}}}, "values": {"mean_surface_energy_J_per_m2": 1.41, "work_function_eV": [4.69, 2.61], "mean_tensile_surface_stress_averaged_over_directions_N_per_m": 0.5, "outer_atoms_move_out_from_slab_middle_A": [{"Si": -0.16}, {"Ca": -0.12}], "moment_within_spheres_of_topmost_atoms_μB": [{"Co": 0.75}, {"Co": 1.08}], "their_moment_within_spheres_in_the_crystal_μB": [{"Co": 1.01}, {"Co": 1.01}]}, "ground_state": {"method": "r²SCAN", "program": "dft", "energy_above_hull_meV_per_atom": 2, "magnetic_order": "antiferromagnetic", "kind_of_order_is_decided_in_this_method": false}, "notes_on_the_results": {"notes": ["Another cut of this face gives 1.42 J/m².", "The remaining notes are on the crystal's structure and ground state.", "The magnetic order is undecided, since the lowest states are too close to rank with confidence."]}, "run_times": {"this_property": ["The learned potential PET-OMat, first guess at the structure, which DFT may not use (10 atoms): 7 s on 4 vCPUs (Intel Xeon).", "The learned potential PET-OMat, screening and relaxations of candidate slabs, 3 runs (at most 96 atoms): from 25 s (1 face) to 2.8 min (12 faces) on 16 vCPUs, summing to 4.7 min.", "r²SCAN relaxation in a fixed cell, 5 runs (spin-polarised, cell with vacuum): from 2.5 min (30 atoms, 49 k-points, 4 steps) to 6.0 min (30 atoms, 35 k-points, 5 steps) on 16 vCPUs, summing to 18 min.", "r²SCAN single point, 9 runs (spin-polarised): from 49 s (10 atoms, 1,400 k-points) to 8.3 min (50 atoms, 49 k-points, cell with vacuum) on 16 vCPUs, summing to 35 min.", "Together these used 15 vCPU-hours.", "These runs were for 5 cuts of its faces together."]}}